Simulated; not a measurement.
{"formula": "MgCoCu", "space_group": "Imma", "property": "relaxed structure and formation energy", "method": {"name": "r²SCAN", "program": "dft", "known_error": "On magnetic metals in our tests, it missed measured formation enthalpies by 0.08 eV per atom and volumes by 2% on average. Its competing phases and elements may have used any of our builds. Put on one zero, their energies agreed within 0.13 meV per atom in nine of ten, but about one magnetic run in fifty ended in another state."}, "notes": ["A learned potential took the relaxation's first steps, and DFT finished it. No distortion of lower symmetry was looked for, except any that an order of spins or orbitals brings, so the crystal may be unstable against one.", "The hull is built from a list of measured and predicted phases of these elements, in the same method. Most of those were relaxed by a learned potential and then loosely by DFT, which in a few left the potential's cell as it was.", "In our tests the cohesive energies of 22 transition metals missed by 0.4 eV per atom on average, and a compound carries its elements' errors in proportion.", "The states at the Fermi level are averaged over about 0.1 eV.", "The formation energy is relative to hcp Mg, ferromagnetic fcc Co (lower in r²SCAN than its usual form) and fcc Cu.", "Our list of phases has no other structure of this formula, so none was compared.", "r²SCAN puts the magnetic metals Cr, Fe and Co too low in energy beside many of their compounds, so one that has been made can seem unstable, most of all where that element is among its competing phases. In our tests, the formation energies of CoSb, Co₂P, Zr₂Co, HfCo₂, FeGe, FeSi and Cr₃Si lay about 0.1 to 0.2 eV per atom above measured ones, but those of Pt's alloys with Cr or Fe (CrPt₃, FePt, FePt₃ and Fe₃Pt) lay about as far below.", "r²SCAN can give a metal moments that are too large, or that the real one lacks, and can choose the wrong order."], "values": {"formation_energy_eV_per_atom": 0.028, "energy_above_hull_meV_per_atom": 101, "cohesive_energy_eV_per_atom": 3.42, "band_gap_eV": 0.0, "states_at_fermi_level_per_eV_per_atom": 0.53, "unenhanced_sommerfeld_coefficient_mJ_per_K2_per_mol_of_atoms": 1.26, "density_g_per_cm3": 5.91, "volume_Å3_per_atom": 13.75, "magnetic_order": "antiferromagnetic", "kind_of_order_is_decided_in_this_method": true, "net_moment_μB_per_formula_unit": 0.0, "dimensions_of_bonding": 3, "is_polar": false, "nearest_neighbours_Å": {"Co–Co": 2.39, "Co–Cu": 2.44, "Mg–Co": 2.82}, "neighbours": {"Mg": "6 Co (2 at 2.82 and 4 at 2.92 Å), 6 Cu (4 at 2.82 and 2 at 2.90 Å) and 4 Mg (2 at 2.98 and 2 at 3.00 Å)", "Co": "2 Co at 2.39 Å, 4 Cu at 2.44 Å and 6 Mg (2 at 2.82 and 4 at 2.92 Å) [icosahedron]", "Cu": "4 Co at 2.44 Å, 2 Cu at 2.50 Å and 6 Mg (4 at 2.82 and 2 at 2.90 Å) [icosahedron]"}, "lowest_mixture_of_other_formulas": [{"formula": "MgCu2", "space_group": "Fd-3m", "share_of_atoms": 0.333, "formation_energy_eV_per_atom": -0.126, "structure_is_from": "the Materials Project"}, {"formula": "Mg2Cu", "space_group": "Fddd", "share_of_atoms": 0.333, "formation_energy_eV_per_atom": -0.095, "structure_is_from": "the Materials Project"}, {"formula": "Co", "share_of_atoms": 0.333}], "energy_above_that_mixture_meV_per_atom": 101}, "structure": {"cell": {"a": 4.775, "b": 5.009, "c": 6.898}, "sites": [["Mg", "4e", 0, 0.25, 0.6202], ["Co", "4c", 0.25, 0.25, 0.25], ["Cu", "4a", 0, 0, 0]], "relaxed_in": "r²SCAN", "before_relaxation": {"source": "a calculated one from the Alexandria database", "space_group": "Imma", "cell": {"a": 4.713, "b": 4.938, "c": 7.134}, "sites": [["Mg", "4e", 0, 0.25, 0.6209], ["Co", "4c", 0.25, 0.25, 0.25], ["Cu", "4a", 0, 0, 0]]}}, "run_times": {"relaxation_and_ground_state": ["The learned potential PET-OMat, first guess at the structure, which DFT may not use (6 atoms): 12 s on 4 vCPUs (AMD EPYC).", "r²SCAN single point, 6 runs (6 atoms): from 8 s (5×5×5 k-mesh, spin-polarised) to 37 s (1,152 k-points, spin-polarised) on 4 vCPUs, summing to 2.1 min.", "r²SCAN single point, 9 runs (spin-polarised): from 12 s to 37 s (both of those: 12 atoms, 288 k-points, light settings) on 16 vCPUs (AMD EPYC), summing to 3.3 min.", "r²SCAN relaxation, 4 runs (spin-polarised): from 16 s (6 atoms, 8×8×8 k-mesh, 8 steps) to 23 s (6 atoms, 1,152 k-points, 4 steps) on 16 vCPUs (AMD EPYC), summing to 80 s.", "r²SCAN single point with band energies (12 atoms, 490 k-points, bands at 246 k-points, spin-polarised): 29 s on 16 vCPUs (AMD EPYC).", "Together these used 91 vCPU-minutes."]}}